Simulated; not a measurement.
{"formula": "Li2CaPaSe4", "space_group": "I-4m2", "property": "relaxed structure and formation energy", "method": {"name": "r²SCAN", "program": "dft", "known_error": "On compounds of Pa to Cm in our tests, with or without rVV10, it missed over 50 measured formation enthalpies by 0.07 to 0.08 eV per atom and 147 volumes by 2.2% on average. Its competing phases and elements may have used any of our builds. Put on one zero, their energies agreed within 0.13 meV per atom in nine of ten, but about one magnetic run in fifty ended in another state."}, "notes": ["A learned potential took the relaxation's first steps, and DFT finished it. No distortion of lower symmetry was looked for, except any that an order of spins or orbitals brings, so the crystal may be unstable against one.", "The values with spin–orbit coupling rest on a further run, with no atom moved and the spins started along c. All the others leave it out. With Pa to Cm we haven't tested the coupling's effect on the formation energy against measurement, and it can differ much between functionals and between programs.", "The hull is built from a list of measured and predicted phases of these elements, in the same method. Most of those were relaxed by a learned potential and then loosely by DFT, which in a few left the potential's cell as it was.", "In our tests the cohesive energies of Th to Cm missed by up to 1 eV per atom.", "A label such as Li1 counts that element's sites, in the structure's order.", "The formation energy is relative to bcc Li, fcc Ca, tetragonal Pa and trigonal Se.", "Our list of phases has no other structure of this formula, so none was compared.", "Few compounds of Pa have been made, so a missing competing phase is likelier than usual.", "A partly filled 5f shell has several states in r²SCAN, and a calculation can end in one that is up to 0.1 eV per atom above the lowest, with another gap and another ranking of the magnetic orders.", "The moments on protactinium are the spins alone, without the orbital moment, which opposes the spin and is usually as large or larger. The real moments on protactinium, and their order, may be quite different, or they may vanish.", "Protactinium has no stable isotope, so this crystal is radioactive.", "With spin–orbit coupling a gap in r²SCAN is usually too narrow, so it needn't be nearer the real one than the gap without.", "r²SCAN can choose the wrong magnetic order, or give one to a crystal that really has none."], "caution": "Some of these results are doubtful; see the notes after them.", "values": {"formation_energy_eV_per_atom": -1.731, "energy_above_hull_meV_per_atom": 21, "cohesive_energy_eV_per_atom": 4.45, "band_gap_eV": 0.79, "gap_is_direct": true, "least_direct_gap_eV": 0.79, "density_g_per_cm3": 5.12, "volume_Å3_per_atom": 24.35, "magnetic_order": "antiferromagnetic", "kind_of_order_is_decided_in_this_method": true, "net_moment_μB_per_formula_unit": 0.0, "formation_energy_with_spin_orbit_eV_per_atom": -1.728, "band_gap_with_spin_orbit_eV": 0.61, "dimensions_of_bonding": 3, "is_polar": false, "nearest_neighbours_Å": {"Pa–Se": 2.81, "Ca–Se": 2.89, "Li–Se": 2.89}, "neighbours": {"Li1": "6 Se at 2.89 Å [LiSe₆ octahedron]", "Li2": "6 Se (4 at 2.89 and 2 at 3.03 Å) [LiSe₆ octahedron]", "Ca": "6 Se (4 at 2.89 and 2 at 2.95 Å) [CaSe₆ octahedron]", "Pa": "6 Se (2 at 2.81 and 4 at 2.89 Å) [PaSe₆ octahedron]", "Se1": "3 Li at 2.89 Å, 2 Pa at 2.89 Å and 1 Ca at 2.95 Å", "Se2": "1 Pa at 2.81 Å, 3 Li (2 at 2.89 and 1 at 3.03 Å) and 2 Ca at 2.89 Å"}, "lowest_mixture_of_other_formulas": [{"formula": "Li2PaSe3", "space_group": "Fddd", "share_of_atoms": 0.75, "formation_energy_eV_per_atom": -1.561, "structure_is_by_analogy": true}, {"formula": "CaSe", "space_group": "Fm-3m", "share_of_atoms": 0.25, "formation_energy_eV_per_atom": -2.324, "structure_is_from": "the Materials Project"}], "energy_above_that_mixture_meV_per_atom": 21}, "structure": {"cell": {"a": 5.776, "c": 11.678}, "sites": [["Li", "2a", 0, 0, 0], ["Li", "2c", 0, 0.5, 0.25], ["Ca", "2b", 0, 0, 0.5], ["Pa", "2d", 0, 0.5, 0.75], ["Se", "4e", 0, 0, 0.2475], ["Se", "4f", 0, 0.5, 0.5092]], "relaxed_in": "r²SCAN", "before_relaxation": {"source": "a calculated one from the Alexandria database", "space_group": "I-4m2", "cell": {"a": 5.768, "c": 11.662}, "sites": [["Li", "2a", 0, 0, 0], ["Li", "2c", 0, 0.5, 0.25], ["Ca", "2b", 0, 0, 0.5], ["Pa", "2d", 0, 0.5, 0.75], ["Se", "4e", 0, 0, 0.2466], ["Se", "4f", 0, 0.5, 0.509]]}}, "notes_on_the_results": {"notes": ["Through its 6 Se, Li1 shares edges with 4 Li, 4 Ca and 4 Pa, and corners with 4 Li (Li–Se–Li 176°) and 2 Ca. Through its 6 Se, Li2 shares edges with 4 Li, 4 Ca and 4 Pa, and corners with 4 Li (Li–Se–Li 179°) and 2 Pa. Through its 6 Se, Ca shares edges with 8 Li and 4 Pa, and corners with 2 Li and 4 Ca (Ca–Se–Ca 176°). Through its 6 Se, Pa shares edges with 8 Li and 4 Ca, and corners with 2 Li and 4 Pa (Pa–Se–Pa 179°).", "Its gap is called direct or indirect in the zone of the magnetic cell, which is 4 times as large as the crystal's primitive cell and folds its bands. r²SCAN puts the filled 5f levels of protactinium too high and the empty ones too low, so the real gap may be much wider than r²SCAN's.", "Spin–orbit coupling changes the gap by at most a third, and on average narrows the direct gaps by under a third of the least one, so the bands are taken not to be inverted by it. Its band edges weren't searched for again with spin–orbit coupling, so its gap with that may be too wide."]}, "run_times": {"relaxation_and_ground_state": ["The learned potential PET-MAD, first guess at the structure, which DFT may not use (8 atoms): 10 s on 4 vCPUs (AMD EPYC).", "r²SCAN single point, 11 runs: from 8 s (8 atoms, 75 k-points, light settings) to 72 s (32 atoms, 18 k-points, spin-polarised, light settings) on 4 vCPUs (Intel Xeon), summing to 6.3 min.", "r²SCAN single point, 3 runs (spin-polarised): from 14 s (16 atoms, 64 k-points, light settings) to 1.8 min (32 atoms, 64 k-points, light settings) on 16 vCPUs, summing to 3.7 min.", "r²SCAN relaxation, 2 runs (spin-polarised): 14 s (8 atoms, 5×5×5 k-mesh, 6 steps) and 2.8 min (32 atoms, 60 k-points, 4 steps) on 16 vCPUs (Intel Xeon).", "r²SCAN single point, 2 runs (8 atoms, spin-polarised, light settings): 34 s (75 k-points) and 35 s (72 k-points) on 4 vCPUs (Intel Xeon).", "r²SCAN single point with band energies, 3 runs (32 atoms, spin-polarised): from 2.9 min (24 k-points, bands at 12 k-points) to 5.8 min (60 k-points, bands at 112 k-points) on 16 vCPUs (Intel Xeon), summing to 13 min.", "r²SCAN+SOC single point with band energies (32 atoms, 24 k-points, bands at 12 k-points): 2.6 min on 16 vCPUs (AMD EPYC).", "Together these used 6.5 vCPU-hours."]}}